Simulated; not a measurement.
{"formula": "SrMgNiGa", "space_group": "R3m", "property": "Bader charges", "method": {"name": "r²SCAN, with Bader's analysis of the density", "program": "our DFT code", "known_error": "In our tests on over 100 crystals, our DFT code's and VASP's mean charges of an element differed by 0.01 e in the median, and by about 0.3 e at most, in perchlorates, where our DFT code's match a calculation with all the electrons."}, "notes": ["A Bader charge is not an oxidation state: in a salt it's usually smaller, and in an alloy it also counts how the atoms share the space.", "Our own script averages the atoms' charges, and gives any maximum of the density on a bond between two like atoms of a non-metal or metalloid to those atoms.", "Electrons between the atoms, as in an electride, count as an atom's unless the density has a maximum there."], "values": {"mean_charges_e": {"Sr": 1.29, "Mg": 1.11, "Ni": -1.39, "Ga": -1.01}, "mean_basin_volumes_Å3": {"Sr": 23.0, "Mg": 13.8, "Ni": 28.8, "Ga": 27.4}}, "structure": {"cell": {"a": 4.286, "c": 17.542}, "sites": [["Sr", "3a", 0, 0, 0], ["Mg", "3a", 0, 0, 0.1861], ["Ni", "3a", 0, 0, 0.4639], ["Ga", "3a", 0, 0, 0.7914]], "relaxed_in": "r²SCAN", "starting_structure": "a calculated one from the Alexandria database"}, "ground_state": {"method": "r²SCAN", "program": "our DFT code", "energy_above_hull_meV_per_atom": 113, "magnetic_order": "none"}, "run_times": {"this_property": ["Our DFT code, r²SCAN single point with Bader charges (4 atoms, 2,560 k-points): 43 s on 4 vCPUs (AMD EPYC)."]}}